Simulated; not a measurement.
{"formula": "Fe2Pd9Sb", "space_group": "P4/mmm", "property": "magnetocrystalline anisotropy and orbital moments", "method": {"name": "r²SCAN with spin–orbit coupling, in the projected form, by second variation, summed by tetrahedra", "program": "dft", "known_error": "On 20 ferromagnetic metals in our tests, given their measured structures and orders, it had the measured easy direction for 16 and the anisotropy constant within a factor of two for 10, but another order can reverse its sign. r²SCAN has no unique form for spins that can tilt. On 60 random magnets with small cells, in the DFT code but with smearing, older PAW data and coarser k-meshes, the spin–orbit part in its multicollinear form, which we trust less, differed from the projected form's by a median of 21%, and had the other sign for 6. In the projected form, second variation came within 10% of self-consistent runs for 56 of the 58 of those that had both."}, "notes": ["The anisotropy is for 0 K, and includes the dipolar energy. We haven't tested the orbital moments against measurements.", "An element's sites are numbered as they come in the structure.", "The remaining notes are on the crystal's structure and ground state.", "r²SCAN puts the magnetic metals Cr, Fe and Co too low in energy beside many of their compounds, so one that has been made can seem unstable, most of all where that element is among its competing phases.", "r²SCAN can give a metal moments that are too large, or that the real one lacks, and can choose the wrong order."], "values": {"anisotropy_constant_MJ_per_m3": -0.24, "anisotropy_energy_meV_per_magnetic_atom": -0.14, "easy_plane_at_right_angles_to": "c", "direction_is_clear_of_the_k_point_error": true, "orbital_moments_μB": {"spins along c": {"Fe": 0.064, "Pd2": 0.04, "Pd3": 0.032, "Pd4": 0.022}, "spins along [110]": {"Fe": 0.064, "Pd2": 0.038, "Pd3": 0.033, "Pd4": 0.019}}}, "structure": {"cell": {"a": 3.924, "c": 11.705}, "sites": [["Fe", "2g", 0, 0, 0.34], ["Pd", "1c", 0.5, 0.5, 0], ["Pd", "2e", 0, 0.5, 0.5], ["Pd", "2h", 0.5, 0.5, 0.3378], ["Pd", "4i", 0, 0.5, 0.1765], ["Sb", "1a", 0, 0, 0]], "relaxed_in": "r²SCAN", "starting_structure": "a calculated one from the Alexandria database"}, "ground_state": {"method": "r²SCAN", "program": "dft", "energy_above_hull_meV_per_atom": 26, "magnetic_order": "antiferromagnetic"}, "notes_on_the_results": {"notes": ["In the calculated order, spins are parallel out to 7.85 Å, and opposed in all of the Fe–Fe pairs at 7.96 Å and in none at 8.70 Å. The real crystal's pattern can be another.", "Spin–orbit coupling is added to the collinear state by second variation. In r²SCAN the spin moments within atomic spheres are Fe ±3.62, Pd2 ±0.36, Pd3 ±0.31, Pd4 ±0.18 μB. The magnetic atoms are taken to be those of Fe.", "The spins lie in the plane at right angles to c. Along c they cost 0.135 meV per magnetic atom more, so K = −0.240 MJ/m³, to within about 0.048 from the k-points and how they are summed.", "In meV per magnetic atom, the energy along [110] less that along c is made of −0.066 from spin–orbit coupling in second variation with smearing, +0.040 from removing the smearing and −0.110 from the dipolar fields between the atoms (without a sample's shape). Half the change in each element's spin–orbit energy is Fe −0.012, Pd +0.035, Sb −0.102. That splits what two elements cause together equally between them, and would add up to the first part if second order were exact. The shares leave out what removing the smearing adds, so they are at best a rough guide to which element causes the anisotropy.", "Orbital moments are means over a site's atoms, projected on orthogonalised (Löwdin) atomic orbitals, in second variation, and positive where parallel to the atom's spin.", "The dipolar part is summed over the spin density of the run without spin–orbit coupling. It leaves out each atom's field on itself, taking an atom to be all the points that lie nearest to it.", "In its projected form, r²SCAN sees the spin density only along the direction that is being tested, so a tilt of the spins away from that direction has no exchange field.", "The finest k-mesh has 784 points. The directions' energies are summed on it by tetrahedra, which have no smearing but converge more slowly with the k-mesh. The density, the spin and orbital moments and the elements' shares have a Gaussian smearing of 0.1 eV. The PAW data and the cutoff, of 561 eV, are the defaults of the DFT code."]}, "run_times": {"this_property": ["r²SCAN single point (24 atoms, 98 k-points, spin-polarised): 28 s on 8 vCPUs (Intel Xeon).", "NumPy and SciPy, dipolar sum over the spin density: 9 s on 8 vCPUs (Intel Xeon).", "r²SCAN single point with force-theorem magnetic anisotropy, continued from the converged state, 2 runs (24 atoms, 98 k-points, spin-polarised): 2.1 min and 4.7 min (784-point k-mesh for the non-self-consistent bands) on 8 vCPUs (Intel Xeon).", "Together these used 59 vCPU-minutes."]}}